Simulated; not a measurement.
{"formula": "VMnRu2", "space_group": "Fm-3m", "property": "magnetic moments under pressure", "method": {"name": "r²SCAN, from cells of slightly less and more volume with the shape and atoms relaxed, at 0 K", "program": "dft", "known_error": "In our tests of r²SCAN on three strongly magnetic metals, the net moment's fall with pressure was within 12% of the measured one in two of them, but three times too small in YFe₂, and in 29 crystals whose d ln m/d ln V was 1 or more, another meta-GGA found no magnetic order in half, and typically differed by a factor of two in the rest."}, "notes": ["The remaining notes are on the crystal's structure and ground state.", "r²SCAN can give a metal moments that are too large, or that the real one lacks, and can choose the wrong order."], "structure": {"cell": {"a": 5.989}, "sites": [["V", "4a", 0, 0, 0], ["Mn", "4b", 0.5, 0.5, 0.5], ["Ru", "8c", 0.25, 0.25, 0.25]], "relaxed_in": "r²SCAN", "starting_structure": "a calculated one from the Open Quantum Materials Database"}, "values": {"log_moment_slope_with_log_volume": 0.88, "hydrostatic_bulk_modulus_GPa": 238}, "ground_state": {"method": "r²SCAN", "program": "dft", "energy_above_hull_meV_per_atom": 0, "magnetic_order": "ferromagnetic"}, "notes_on_the_results": {"notes": ["With 2% less and more volume (steps of 0.02 in ln V), and the shape and atoms relaxed, in the same magnetic order, the pressure changes by +4.98 and −4.54 GPa, which is a bulk modulus of 238 GPa.", "The integral of the spin density's size, which is 1.14 μB per atom, changes by −1.67% when squeezed and by +1.85% when stretched, so d ln m/d ln V is 0.88. The net moment changes by −0.011 and +0.011 μB per formula unit."]}, "run_times": {"this_property": ["r²SCAN relaxation in a fixed cell, 3 runs (4 atoms, 16×16×16 k-mesh, spin-polarised, 1 step): 6 to 10 s each on 16 vCPUs, summing to 23 s."]}}